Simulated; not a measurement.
{"formula": "Sc2FeSi2", "space_group": "Immm", "property": "altermagnetism and spin splitting", "method": {"name": "r²SCAN", "program": "dft", "known_error": "Its classing of a given order agreed with a second analysis for all 137 antiferromagnets in our tests, so it is as sure as the calculated order and structure."}, "notes": ["In the calculated order, spins are parallel out to 3.90 Å, and opposed in all of the Fe–Fe pairs at 5.06 Å and in half at 5.23 Å. The real crystal's pattern can be another.", "The remaining notes are on the crystal's structure and ground state.", "r²SCAN puts the magnetic metals Cr, Fe and Co too low in energy beside many of their compounds, so one that has been made can seem unstable, most of all where that element is among its competing phases.", "r²SCAN can give a metal moments that are too large, or that the real one lacks, and can choose the wrong order."], "values": {"is_altermagnet": false, "largest_spin_moment_within_a_sphere_μB": 1.94}, "structure": {"cell": {"a": 3.896, "b": 5.055, "c": 8.283}, "sites": [["Sc", "4i", 0, 0, 0.3], ["Fe", "2b", 0, 0.5, 0.5], ["Si", "4g", 0, 0.2546, 0]], "relaxed_in": "r²SCAN", "starting_structure": "a calculated one from the Alexandria database"}, "ground_state": {"method": "r²SCAN", "program": "dft", "energy_above_hull_meV_per_atom": 50, "magnetic_order": "antiferromagnetic"}, "notes_on_the_results": {"notes": ["It isn't an altermagnet, since a translation takes one spin's atoms to the other's, which makes the two spins' bands the same at every k-point. None of the orders that were searched is one.", "The remaining notes are on the crystal's structure and ground state.", "The crystal lies 50 meV per atom above another structure of this formula, one from the Materials Project in space group C2/m."]}}